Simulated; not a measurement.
{"formula": "Sr2Ag4In3Sn", "space_group": "P-4m2", "property": "optical response and colour of a metal", "method": {"name": "r²SCAN", "program": "dft", "known_error": "In our tests on 21 metals, its reflectance near 633 nm missed the measured one by 4 percentage points in the median, but by 19 to 28 in copper, TiN and AuAl₂, and in an earlier test by 38 in VN."}, "notes": ["The spectrum is that of independent particles, without local fields or spin–orbit coupling. The free electrons' damping isn't calculated, but taken as 0.1 eV. The transitions between bands are smeared by 0.1 eV, and their lifetimes, which would smooth peaks and dips, are left out.", "A reflectance is a flat surface's at normal incidence, and the colour is that of its mirror reflection in daylight. They and ε are means over polarisations. The film is free-standing and has that mean ε, and the sunlight is AM1.5G. The sphere is far smaller than the wavelength, and a value for a range is a mean over photon energy. The dip is the lowest clear local minimum from 390 to 750 nm, and its place is only rough.", "r²SCAN puts the filled d bands of Ag too high, so any transitions from them begin too low, in a true metal by some tenths of an eV.", "The lowest plasmon is taken as the first energy at which ε₁ rises through zero with an ε₂ under 2, or under 5 if that zero is sharp. The strongest peak of energy loss can lie far higher. Over 8 eV ε₁ often grazes zero, so the plasmon can be many eV wide, and another zero could have counted. Its energy hasn't been tested against measurement."], "values": {"unscreened_plasma_energy_of_free_electrons_eV": 4.86, "least_unscreened_plasma_energy_over_polarisations_eV": 2.39, "polarisation_of_plasmon_and_onset": "across c", "lowest_plasmon_eV": 9.72, "interband_onset_eV": null, "reflectance_percent": {"450 nm": 53, "550 nm": 70, "633 nm": 73, "650 nm": 73}, "permittivity_at_633_nm": {"ε1": -14, "ε2": 12}, "dip_in_reflectance": {"wavelength_nm": 420, "reflectance_percent": 41}, "interband_ε2": {"0.5 eV": 97, "0.75 eV": 43, "1 eV": 29, "1.25 eV": 30, "1.5 eV": 24, "2 eV": 11, "3 eV": 6.5, "5 eV": 4.4}, "plasmonic_quality_−ε1/ε2_at_633_nm": 1.2, "colour_CIELAB": {"L*": 87, "a*": -3, "b*": 15, "C*": 15}, "sunlight_absorbed_by_an_opaque_piece_percent": 29, "daylight_through_a_10_nm_film_percent": 38, "width_of_hyperbolic_range_eV": 0.0, "absorption_of_a_small_sphere_in_water_um2_per_um3": {"400 to 700 nm": 30, "700 to 1350 nm": 4.1}, "mean_interband_ε2_from_800_to_2500_nm": 40}, "structure": {"cell": {"a": 4.715, "c": 11.492}, "sites": [["Sr", "2g", 0, 0.5, 0.2452], ["Ag", "1a", 0, 0, 0], ["Ag", "1b", 0.5, 0.5, 0], ["Ag", "2g", 0, 0.5, 0.6384], ["In", "1c", 0.5, 0.5, 0.5], ["In", "2g", 0, 0.5, 0.8755], ["Sn", "1d", 0, 0, 0.5]], "relaxed_in": "r²SCAN", "starting_structure": "a calculated one from the Alexandria database"}, "ground_state": {"method": "r²SCAN", "program": "dft", "energy_above_hull_meV_per_atom": 53, "magnetic_order": "none"}, "notes_on_the_results": {"notes": ["The free electrons' plasma energy is 4.86 eV (5.7 across c and 2.4 along c). The plasmon is given for light polarised across c, where the crystal conducts best. With the transitions between bands, the lowest plasmon lies at 9.72 eV, where that polarisation's ε₁ rises through zero and ε₂, with the free electrons' part, is 1.1. By axis, the lowest plasmons are: none under 8 eV across c and 2.85 eV (a zero at 0.14 eV is too damped) along c.", "Up to 8 eV, the mean ε₂ of the transitions between bands has a local peak of 7.3 at 3.2 eV. For light polarised across c, the ε₂ of the transitions between bands is already over 1 at 0.3 eV, the lowest energy that is looked at, so no onset is given. A clear window, in which it stays under 1 just above the plasmon, is looked for only where the plasmon lies under 5 eV.", "Between 0.5 and 5 eV, a small sphere of it in water absorbs with its most prominent peak at 2.76 eV, where its cross-section for each volume is 56 μm² per μm³ and ε is −1.8 + 4.0i for the polarisation that absorbs most. By 5 eV that cross-section has risen further, to 99. The sphere's plasmon needs ε₁ near −3.5 and a small ε₂.", "From 2.86 eV to 3.27 eV, ε₁ is negative for one polarisation and positive for another, and that is the widest of several such stretches. But to count as hyperbolic it has to be larger in size than ε₂ in both, and no such range is 0.05 eV wide. Within that stretch it comes nearest at 2.96 eV, where ε is −2.9 + 6.2i across c and 1.4 + 6.0i along c."]}, "run_times": {"this_property": ["r²SCAN single point with independent-particle optics (10 atoms, 256 k-points, 128-point k-mesh for the optics, 159 bands, k·p interpolation between the k-points): 2.4 min on 4 vCPUs (AMD EPYC)."]}}